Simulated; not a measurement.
{"formula": "ScGeTaO6", "space_group": "P4_2nm", "property": "vacancy", "of": {"defect": "Ge vacancy", "charge": 0}, "method": {"name": "r²SCAN supercell, relaxed in a fixed cell", "program": "dft", "known_error": "In 25 pure metals the vacancy's energy was 0.3 eV from the measured one on average and up to 1.1 eV off, and five vacancies other than O's in compounds with a gap were 0.2 to 1.1 eV too low; no alloy or metallic compound was checked, and of magnetic compounds only two oxides, whose O vacancies were 0.3 and 0.9 eV too high."}, "notes": ["It is in a supercell of 90 atoms that repeats every 10.3 Å.", "In the compound the chemical potential of Ge is at most its element's, and wherever it is lower, the vacancy costs less by as much.", "Only the neutral defect was calculated, though in a crystal with a gap a charged one may cost less.", "The values leave out spin–orbit coupling.", "The remaining notes are on the crystal's structure and ground state.", "The gap in r²SCAN is typically 20 to 30% too narrow, by our tests."], "caution": "Some of these results are doubtful; see the notes after them.", "values": {"formation_energy_with_its_atom_put_in_its_element_eV": 10.4, "element_as": "Ge (space group Fd-3m)", "change_of_net_moment_muB": 0.0}, "structure": {"cell": {"a": 4.649, "c": 9.135}, "sites": [["Sc", "2a", 0, 0, 0], ["Ge", "2a", 0, 0, 0.3303], ["Ta", "2a", 0, 0, 0.6673], ["O", "4c", 0.1836, 0.1836, 0.4898], ["O", "4c", 0.1962, 0.1962, 0.178], ["O", "4c", 0.208, 0.208, 0.8192]], "relaxed_in": "r²SCAN", "starting_structure": "a calculated one from the Alexandria database"}, "ground_state": {"method": "r²SCAN", "program": "dft", "energy_above_hull_meV_per_atom": 57, "magnetic_order": "none"}, "notes_on_the_results": {"notes": ["With no atom moved, it would take 14.18 eV in a run without spin, and perhaps far less with spin. In the unrelaxed cell, electrons or holes crowd the bands, for which our own rough estimate has taken 0.20 eV off. Without such corrections, relaxing gains 3.98 eV.", "Relaxing moves the nearest atoms: 6 O by between 0.91 Å inwards and 0.25 Å outwards. That counts only the distance from the site, and the whole move is up to 1.75 Å. The distances that shorten by 0.4 Å or more, to under 3.6 Å, are 2 O–O from 2.80 to 1.42 Å, 1 O–Sc from 4.63 to 3.04 Å, 1 O–Ta from 3.61 to 3.05 Å, 1 O–Ta from 4.58 to 3.20 Å, 1 O–O from 3.79 to 2.72 Å, 1 O–O from 4.42 to 3.21 Å and 1 more, which may include new bonds.", "The crystal's gap in r²SCAN is 2.91 eV, and the vacancy leaves 2.0 electrons in it, about 0.4 eV above the valence band.", "A learned potential (PET-OMat) gave DFT its first guess. It also pushed the atoms around this vacancy to look for other minima, and the lowest that it reached in that way led DFT to a higher form. Nine further starting structures for DFT had a new bond or two between the vacancy's anions, or one anion moved into the empty site. One of the second kind gave the lowest form. Also relaxed: the same site from a starting structure with bonded anions, 0.07 eV higher (its largest move is O's 1.63 Å and its shortest new contact is O–O at 1.41 Å); the same site from a starting structure with an anion in the empty site, 0.13 eV higher (its largest move is O's 1.72 Å, its shortest new contact is O–O at 1.42 Å and its highest filled level lies about 0.4 eV above the valence band); the same site from a pushed guess, 0.36 eV higher (its largest move is O's 0.90 Å and its shortest new contact is O–O at 1.31 Å); the same site from a starting structure with an anion in the empty site, 0.38 eV higher; the same site from a starting structure with bonded anions, 0.49 eV higher; the same site from the undistorted crystal, 0.54 eV higher; the same site from a starting structure with bonded anions, 0.84 eV higher; the same site from a starting structure with bonded anions, 1.08 eV higher; the same site from a starting structure with bonded anions, 2.51 eV higher."]}, "run_times": {"this_property": ["The learned potential PET-OMat, relaxations of a supercell with a vacancy (89 atoms, 1 defect position): 56 s on 16 vCPUs (Intel Xeon).", "r²SCAN relaxation in a fixed cell, 16 runs (8 k-points): from 34 s (90 atoms, 5 steps) to 3.5 min (89 atoms, spin-polarised, 14 steps) on 16 vCPUs, summing to 24 min.", "r²SCAN single point, 27 runs (89 atoms): from 25 s (8 k-points) to 74 s (8 k-points, spin-polarised) on 16 vCPUs (AMD EPYC), summing to 22 min.", "r²SCAN single point, 2 runs (18 atoms): 13 s (40 k-points) and 28 s (90 k-points) on 4 vCPUs (AMD EPYC).", "Together these used 13 vCPU-hours.", "Its runs, timed or not, include those on the perfect crystal, but not any shared ones behind its element's energy."]}}